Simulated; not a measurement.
{"formula": "Bi4In2S9", "space_group": "P-3c1", "property": "point defect", "of": {"defect": "In vacancy"}, "method": {"name": "r²SCAN+rVV10 supercell at one k-point, searched from several starting structures in PBEsol, corrected for its size, and set against HSE06's band edges", "program": "VASP 6.6.1, with our DFT code for the band edges and the permittivity, and pydefect 0.10.1 for the correction"}, "notes": ["Charges from +3 to −3 were calculated, in a supercell of 90 atoms whose images lie 11.9 Å apart. There, at one mean-value k-point, away from Γ, VASP relaxed 47 defect structures with PBEsol, and then, with r²SCAN+rVV10, the best at each charge that the defect held. A relaxation stops, often at its first step in the second functional, once it is predicted to gain under 4 meV more in the first or 8 meV in the second, and that gain is counted. One that runs out of steps may have up to 50 meV left. The size correction (after Kumagai and Oba) uses a static permittivity of 36 to 42 by axis.", "At a charge of −1 or above, the vacancy's holes can bond the anions around it in many ways. So further starting structures brought those anions together, or moved one towards the empty site. The most promising new structures, if any, were also relaxed in r²SCAN+rVV10, and count where it finds them clearly lower. A still lower one isn't ruled out.", "Only the nearest neighbours are listed, so longer bonds may be left out.", "The remaining notes are on the crystal's structure and ground state.", "The ground state's band edges weren't searched for again with spin–orbit coupling, so its gap with that may be too wide. The ground state's two gaps alone don't show whether spin–orbit coupling has inverted the bands.", "Without spin–orbit coupling, the gap in r²SCAN+rVV10 of a compound of Pb, Bi or Po can be far wider than the real one, as it is in PbTe and Bi₂Te₃.", "With spin–orbit coupling a gap in r²SCAN+rVV10 is usually too narrow, unless the bands are inverted, so it needn't be nearer the real one than the gap without."], "caution": "Some of these results are doubtful; see the notes after them.", "values": {"host_band_gap_eV": 1.26, "stable_charges": [3, 1, -3], "transition_levels": [{"charges": "+3/+1", "above_valence_band_eV": 0.37, "below_conduction_band_eV": 0.89}, {"charges": "+1/-3", "above_valence_band_eV": 0.48, "below_conduction_band_eV": 0.78}], "formation_energy_with_fermi_level_at_valence_band_top_eV": {"+3": -0.14, "+2": 0.35, "+1": 0.59, "-1": 1.8, "-3": 2.5}, "formation_energy_with_fermi_level_in_mid_gap_eV": 0.62, "growth_for_these_energies": {"favours_the_defect": "most", "chemical_potentials_from_elements_at_0_K_eV": {"In": -1.98}, "in_equilibrium_with": ["the phases into which the crystal would decompose, in its place", "elemental S", "solid Bi₂S₃ from the Materials Project", "solid BiInS₃ (structure by analogy)"]}, "opposite_growth": {"chemical_potentials_from_elements_at_0_K_eV": {"In": -0.85}, "in_equilibrium_with": ["the phases into which the crystal would decompose, in its place", "elemental Bi", "solid Bi₂S₃ from the Materials Project", "solid BiInS₃ (structure by analogy)"], "adds_to_formation_energy_eV": 1.13}}, "structure": {"cell": {"a": 6.896, "c": 18.559}, "sites": [["Bi", "4d", "1/3", "2/3", 0.02], ["Bi", "4d", "1/3", "2/3", 0.3137], ["In", "4c", 0, 0, 0.1509], ["S", "6f", 0.2833, 0, 0.25], ["S", "12g", 0.0316, 0.348, 0.9142]], "relaxed_in": "r²SCAN+rVV10", "starting_structure": "a calculated one from the Alexandria database"}, "ground_state": {"method": "r²SCAN+rVV10", "program": "our DFT code", "energy_above_hull_meV_per_atom": 69, "magnetic_order": "none"}, "notes_on_the_results": {"notes": ["Aligned by the mean electrostatic potential, HSE06's valence-band top lies 0.22 eV below r²SCAN+rVV10's, and its conduction-band bottom 0.08 eV above r²SCAN+rVV10's, whose gap is 0.96 eV with the supercell's settings. These values leave out spin–orbit coupling, which narrows the ground state's gap by 0.34 eV. Unless it is said below, a deep level stays put while those edges move, so its depth changes by that edge's shift.", "The level (+3/+1) takes more than one electron at once (negative U), and there the charge +2 lies 0.13 eV higher. The level (+1/−3) takes more than one electron at once (negative U), and there the charge 0 lies 0.73 eV higher by a hydrogen-like estimate, −1 lies 0.25 eV higher and −2 lies 0.42 eV higher by a hydrogen-like estimate.", "At a charge of −3, its 6 nearest S (at first 2.60 to 2.68 Å away) move by under 0.05 Å on average. At a charge of +1, one In atom nearby moves 2.4 Å away from the site, and then has 6 S at 2.58 to 2.78 Å, and 3 atoms have between them formed 2 S–S bonds of 2.05 to 2.08 Å. At a charge of +3, one In atom nearby moves 2.4 Å away from the site, and then has 6 S at 2.58 to 2.76 Å, and 4 atoms have between them formed 3 S–S bonds of 2.06 Å.", "At a charge of −1 it or the atoms near it can rearrange, but the best such structure that was found misses being stable by 0.25 eV where it comes nearest: one S atom nearby moves 1.0 Å, and then has 1 S at 2.04 Å, while one other S atom moves 0.9 Å.", "These energies put the crystal 69 meV per atom above its competing phases of other formulas, so it is taken as level with them, which narrows the chemical potentials' range or fixes them.", "At a charge of +3 the defect can capture an electron from the conduction-band bottom, which frees 0.76 eV. Its luminescence isn't settled, since with the atoms held the charge of +2 didn't stay on the defect, so these numbers are only for information. The atoms then move, by 8.3 amu^½ Å in mass-weighted distance, and give 0.81 eV to phonons, which is more than that, so it gives off no light. Of that relaxation, 0.06 eV is the correction for the cell's size, mostly for the ions' polarisation beyond it. The motion and its forces are only those within the cell. By the forces that set off that motion, the phonons' mean energy is 7 meV, and so the Huang–Rhys factor is 120. The two states' parabolas cross 0.00 eV up, which is the classical barrier to capture without light. Any error in HSE06's gap passes into these energies. This capture is at the level (+3/+2), 0.50 eV above the valence-band top and 0.76 eV below the conduction-band bottom. That isn't among the levels above, since the state at a charge of +2 misses being stable by 0.13 eV where it comes nearest. In that state, with one unpaired electron and 48% of the atoms' spin on two S, one In atom nearby moves 2.4 Å away from the site, and then has 6 S at 2.58 to 2.77 Å, and 3 atoms have between them formed 2 S–S bonds of 2.02 Å.", "With the Fermi level less than 0.05 eV above the valence-band top, or less than 0.42 eV below the conduction-band bottom, its energy is below zero, so it would form until it had pushed the Fermi level back. No growth is in equilibrium with so unstable a crystal. Its own atoms' chemical potentials are on average 0.07 eV higher than those that are used, and one element's may be many times that, which would shift the formation energies, but not the levels."], "on_the_method": {"known_error": "This sort of defect wasn't checked systematically, but donors' levels deeper than 0.1 eV were 0.4 eV from measured ones on average, and anion vacancies' 0.6 eV; formation energies were 0.5 eV off for Schottky and Frenkel pairs, nearly all in halides, and a like calculation of neutral oxygen vacancies was 0.8 eV off."}}, "run_times": {"this_property": ["Our DFT code, r²SCAN single point (30 atoms, 36 k-points): 43 s on 4 vCPUs (Intel Xeon Platinum 8259CL).", "Our DFT code, r²SCAN single point (30 atoms, 72 k-points): 13 s on 16 vCPUs (AMD EPYC).", "Our DFT code, r²SCAN single point with band energies, 2 runs (30 atoms, 36 k-points): 11 s (bands at 4 k-points) and 26 s (bands at 48 k-points) on 16 vCPUs (AMD EPYC).", "Our DFT code, HSE06 single point (30 atoms, 36 k-points): 3.1 min on 32 vCPUs (AMD EPYC).", "Our DFT code, r²SCAN single point with band energies (30 atoms, 36 k-points, bands at 4 k-points): 18 s on 4 vCPUs (AMD EPYC 9R45).", "Our DFT code, r²SCAN DFPT Γ-point phonons, permittivity and Born charges with their ground state (30 atoms, 36 k-points, further k-points of its own for the field's response): 11 s on one H100 GPU.", "pydefect, finite-size charge corrections, 57 runs: 2 to 5 s each on 4 vCPUs, summing to 2.5 min.", "Its runs, timed or not, include those on the perfect crystal, and any on an element, but not those behind its hull of competing phases."]}}